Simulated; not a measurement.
{"formula": "SrSn4Te5", "space_group": "Immm", "property": "effective masses", "method": {"name": "r²SCAN+rVV10 without spin–orbit coupling or phonons, as the bare bands' conductivity masses, averaged over each edge's carriers at 300 K", "program": "The DFT code and BoltzTraP2 26.3.1", "known_error": "In our tests against HSE06 with spin–orbit coupling, r²SCAN's mean masses were 8% off for the electrons of 12 semiconductors and 13% off for the holes of nine, which were mostly too light."}, "notes": ["A carrier's mass is the harmonic mean over directions.", "The distance to the next band is the least at one k-point, among the states within 0.1 eV of the edge.", "Spin–orbit coupling on its heavy atoms can change the masses markedly.", "Coordinates of k are in the reciprocal axes of the conventional cell.", "The remaining notes are on the crystal's structure and ground state.", "The ground state's two gaps alone don't show whether spin–orbit coupling has inverted the bands.", "Without spin–orbit coupling, a narrow gap in r²SCAN+rVV10 of a compound of Sb, Te, Hg or Tl can be too wide as well as too narrow.", "With spin–orbit coupling a gap in r²SCAN+rVV10 is usually too narrow, unless the bands are inverted, so it needn't be nearer the real one than the gap without."], "values": {"electron_mass_mₑ": 0.14, "electron_masses_by_direction_mₑ": {"along b": 0.053, "along a": 0.49, "along c": 0.95}, "electron_density_of_states_mass_mₑ": 0.62, "effective_density_of_conduction_states_at_300_K_per_cm3": 1.2e+19, "conduction_bottom_at": "zone-boundary point k = (0.5, 0.5, 0)", "distance_to_the_next_conduction_band_eV": 0.01, "hole_mass_mₑ": 0.1, "hole_masses_by_direction_mₑ": {"along b": 0.067, "along a": 0.097, "along c": 0.22}, "hole_density_of_states_mass_mₑ": 0.16, "effective_density_of_valence_states_at_300_K_per_cm3": 1.6e+18, "valence_top_at": "near k = (0, 0.45, 0)", "distance_to_the_next_valence_band_eV": 0.64}, "structure": {"cell": {"a": 4.526, "b": 6.401, "c": 22.737}, "sites": [["Sr", "2a", 0, 0, 0], ["Sn", "4i", 0, 0, 0.2024], ["Sn", "4i", 0, 0, 0.3989], ["Te", "2d", 0.5, 0, 0.5], ["Te", "4j", 0.5, 0, 0.1054], ["Te", "4j", 0.5, 0, 0.3013]], "relaxed_in": "r²SCAN+rVV10", "starting_structure": "a calculated one from the Alexandria database"}, "ground_state": {"method": "r²SCAN+rVV10", "program": "dft", "energy_above_hull_meV_per_atom": 28, "magnetic_order": "none"}, "run_times": {"this_property": ["r²SCAN+rVV10 single point with band energies, 6 runs (10 atoms, 80 k-points): from 9 s (bands at 40 k-points) to 27 s (bands at 320 k-points) on 16 vCPUs (AMD EPYC), summing to 1.9 min.", "BoltzTraP2, band interpolation and Boltzmann transport (10 atoms, 6 bands, 735 irreducible k-points): 14 s on 4 vCPUs (AMD EPYC).", "Together these used 32 vCPU-minutes."]}}